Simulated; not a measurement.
{"formula": "Zn3PAt3", "space_group": "Pm", "property": "refractive index and optical absorption", "method": {"name": "r²SCAN with spin–orbit coupling, by independent particles, with the shift that would give HSE06's gap without the coupling, and without excitons, local fields or phonons", "program": "dft", "known_error": "In our tests it missed 15 measured gaps of compounds of Tl, Pb or Bi by 0.4 eV on average, mostly too low, and eight refractive indices were 4% too high."}, "notes": ["Each transition is smeared by 0.1 eV, which limits how well an onset is placed.", "The remaining notes are on the crystal's structure and ground state.", "Nearly all the compounds of At from which the hull is built are copies of like elements' compounds, so a missing competing phase is likelier than usual.", "Spin–orbit coupling, left out unless a result names it, is strong in At. In our r²SCAN tests it raised four astatides' formation energies by 0.2 eV per At atom, lowered KAtF₄'s by as much, and narrowed the astatides' gaps by up to 0.9 eV.", "The gap in r²SCAN+rVV10 is typically 20 to 30% too narrow, by our tests.", "With spin–orbit coupling a gap in r²SCAN+rVV10 is usually too narrow, so it needn't be nearer the real one than the gap without."], "caution": "Some of these results are doubtful; see the notes after them.", "values": {"refractive_index_at_long_wavelengths": 2.61, "electronic_permittivity": 6.83, "refractive_index_at_589_nm": 2.89, "refractive_index_at_589_nm_by_polarisation": {"along b": 2.85, "at 36° from a": 2.89, "at 36° from c": 2.95}, "birefringence_at_long_wavelengths": 0.065, "birefringence_at_589_nm": 0.093, "abbe_number": null, "onset_of_direct_absorption_at_1_per_μm_eV": 1.6, "onset_above_band_gap_eV": 0.2, "onset_of_direct_absorption_at_10_per_μm_eV": 2.94, "direct_absorption_at_589_nm_per_μm": 4.0, "efficiency_of_an_ideal_solar_cell_0.5_μm_thick_by_direct_absorption_percent": 27.0}, "structure": {"cell": {"a": 7.001, "b": 4.17, "c": 7.437, "beta": 90.14}, "sites": [["Zn", "1a", 0, 0, 0], ["Zn", "1a", 0.4478, 0, 0.7413], ["Zn", "1b", 0.0283, 0.5, 0.6092], ["P", "1a", 0.1205, 0, 0.7136], ["At", "1a", 0.62, 0, 0.0656], ["At", "1b", 0.1342, 0.5, 0.221], ["At", "1b", 0.6224, 0.5, 0.547]], "relaxed_in": "r²SCAN+rVV10", "starting_structure": "a guess, made by putting other elements into another crystal's structure, with its cell estimated from like compounds, by learned potentials and a fit to DFT's volumes"}, "ground_state": {"method": "r²SCAN+rVV10", "program": "dft", "energy_above_hull_meV_per_atom": 4, "magnetic_order": "none"}, "notes_on_the_results": {"notes": ["Every transition is moved up by 0.40 eV, which without the coupling would make the least direct gap 2.11 eV, as in HSE06. The coupling narrows r²SCAN's least direct gap by 0.71 eV, to 1.00 eV, which the shift makes 1.40 eV. It narrows r²SCAN's band gap by 0.71 eV, and the same change turns the 2.11 eV in HSE06 into 1.40 eV.", "The absorption at 589 nm is rough: near that height above the edge, a sum on this k-mesh without the coupling is up to 20% off the converged absorption. The absorption that is given below without the coupling is the converged one.", "The polarisations' onsets lie close together: their spread, from where one reaches 1 per μm to where all do, is 0.03 eV.", "Up to 8 eV, the mean ε₂, smoothed by 0.1 eV, has a peak of 10 at 4.5 eV.", "Light of 589 nm lies above the direct gap, so the index there is the real part of a complex one, which we haven't tested and which can change fast with the wavelength. The mean index rises by 0.1783 from 656 to 486 nm, for an Abbe number of 10.6, which doesn't count, since the crystal absorbs at or near those wavelengths.", "Sunlight (AM1.5G) offers 32.9 mA/cm² above the band gap of 1.40 eV, of which a film 500 nm thick on a mirror, with no reflection at its front, absorbs 26.7. With only the radiative loss of a perfect absorber with that gap, a film's efficiency would be 27.0%.", "Without the coupling, by the same functional and shift, absorption would reach 1 per μm at 2.29 eV, which is 0.18 eV above its band gap of 2.11 eV; the spread between polarisations would be 0.16 eV; the index at 589 nm would be 2.77; a film's efficiency would be 16.6%."]}, "run_times": {"this_property": ["r²SCAN single point, 2 runs (7 atoms): 17 s (48 k-points) and 68 s (192 k-points) on 4 vCPUs (Intel Xeon).", "r²SCAN single point with band energies, 2 runs (7 atoms, 48 k-points): 18 s (bands at 5 k-points) and 58 s (bands at 92 k-points) on 4 vCPUs (Intel Xeon).", "HSE06 single point with band energies (7 atoms, 48 k-points, bands at 2 k-points): 37 s on 16 vCPUs (Intel Xeon).", "r²SCAN+SOC single point with band energies (7 atoms, 48 k-points, with a search for the band edges over many further k-points): 5.3 min on 16 vCPUs (Intel Xeon).", "r²SCAN+SOC single point with independent-particle optics (7 atoms, 216 k-points, 1,728-point k-mesh for the optics, 78 empty bands): 54 min on 16 vCPUs (Intel Xeon).", "r²SCAN single point with independent-particle optics (7 atoms, 216 k-points, 1,728-point k-mesh for the optics, 39 empty bands): 6.0 min on 16 vCPUs (Intel Xeon).", "r²SCAN single point with independent-particle optics (7 atoms, 80 k-points, 39 empty bands, k·p interpolation between the k-points): 12 min on 4 vCPUs (Intel Xeon).", "Together these used 19 vCPU-hours."]}}